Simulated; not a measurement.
{"formula": "Sr2RhIr", "space_group": "Cm", "property": "a calculation that gave no result", "of": {"calculation": "magnetocrystalline anisotropy", "settings": {"functional": "r2SCAN", "self-consistent": false}}, "method": {"name": "magnetocrystalline anisotropy, for the crystal as relaxed in r²SCAN+rVV10", "program": "dft"}, "notes": ["The remaining notes are on the crystal's structure and ground state.", "The magnetic orders were compared without spin–orbit coupling, which is strong on Rh and Ir, and can change which is lowest.", "r²SCAN+rVV10 can give a metal moments that are too large, or that the real one lacks, and can choose the wrong order."], "caution": "The crystal's structure or ground state is in some doubt; see the notes after the results.", "structure": {"cell": {"a": 7.513, "b": 4.271, "c": 8.501, "beta": 106.82}, "sites": [["Sr", "2a", 0, 0, 0], ["Sr", "2a", 0.1623, 0, 0.4961], ["Rh", "2a", 0.4181, 0, 0.2477], ["Ir", "2a", 0.7441, 0, 0.2484]], "relaxed_in": "r²SCAN+rVV10", "starting_structure": "a calculated one from the Alexandria database"}, "ground_state": {"method": "r²SCAN+rVV10", "program": "dft", "energy_above_hull_meV_per_atom": 59, "magnetic_order": "antiferromagnetic", "kind_of_order_is_decided_in_this_method": false}, "notes_on_the_results": {"notes": ["The anisotropy is not settled, since the spins' response to spin–orbit coupling could not be solved.", "The remaining notes are on the crystal's structure and ground state.", "The crystal's structure is within 0.1 Å of space group R3m.", "The magnetic order is undecided, since the lowest states are too close to rank with confidence."]}, "run_times": {"this_calculation": ["r²SCAN single point with force-theorem magnetic anisotropy, stopped by an error (8 atoms, 150 k-points, spin-polarised): 3.3 min on 16 vCPUs (AMD EPYC)."]}}